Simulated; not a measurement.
{"property": "binding energies and charge levels of a defect pair", "host": "wurtzite GaN", "formula": "GaN", "space_group": "P6_3mc", "defect": "Fe on a site of Ga next to P on a site of N", "symbol": "Fe_Ga–P_N", "method": "The defects' values and the gaps are calculated by DFT, and not measured. The main ones are the hybrid HSE06's, with r²SCAN's beside them where those were obtained. The program is the DFT code, a plane-wave PAW code, at 420 eV, with one mean-value k-point in each supercell. In every functional the cell is held at r²SCAN's lattice, and the host's sites and the distances between them are r²SCAN's. At each charge r²SCAN relaxed many starts in the small cell (sites, bonds made or broken, spins and random moves), and the best of those in the main cell. HSE06 then relaxed the best few at the charges that might be stable, with further starts where a carrier might settle on one atom. Charged cells have Kumagai and Oba's correction (Phys. Rev. B 89, 195205), by our own code, with the static permittivity. Band edges are the perfect crystal's in the same functional, a hybrid's from a coarse mesh plus r²SCAN's change to a fine one, and they aren't shifted to the measured gap. As a check of the size, r²SCAN's lowest structures were relaxed again in the large cell. There is no spin–orbit coupling, dispersion term or vibrational energy. Each run's spin is collinear and fixed. Open shells with no net spin were tried only on dangling bonds in a covalent crystal, or where some moments had turned over by themselves. Holes on separate anions were mostly tried only with parallel spins, so their net spin is undecided.", "known_error": "Against 60 measured levels of pairs, most of them in Si and none a deep one in an oxide, this method's HSE06 missed by 0.09 eV on average and by at most 0.42, so close levels or spins may be in the wrong order, and 14 of the 60 came out metastable or at or beyond a band's edge. Against 18 measured binding energies HSE06 missed by 0.21 eV on average and by at most 0.74, nearly always binding too strongly. Other functionals' values weren't checked against measurements. Levels in wide-gap oxides and nitrides are probably less sure, since they move with the share of exact exchange. The large cell moved about 95% of r²SCAN's levels and bindings by 0.09 eV or less, though it tends to move a layered host's further. Searching 61 defects again, with three times the random moves, found a lower state in HSE06 for 5 of them, by 0.2 to 0.5 eV, and at 7 of 183 stable charges.", "definitions": "The two parts are nearest neighbours of their kinds of site, and an interstitial lies beside its partner or on an atom beside it. A binding energy is the separate parts' energy less the pair's, so it's positive where they attract. At a fixed charge the parts share it in the cheapest way that their counted states allow, which may leave a hole (h⁺) or an electron (e⁻) to the crystal. At a given Fermi level each has its own stable charge, and electrons come and go at that level. A neutral defect is the lowest of its neutral state and its charged ones with their carriers given to the crystal, at the band's edge or self-trapped. Each charge has the lowest sites, shape and spin that were found for it, so a level may join states on unlike sites. Levels are thermodynamic. Stable charges, structures and unlabelled values are HSE06's. A level at or just beyond an edge is of a localised state, and may lie inside the real gap, above all where HSE06's is too narrow. Another functional's values are for the same charges, from its own valence band, and may lie outside its own gap. They're left out where no such state was obtained in it, or its lowest isn't counted. A state isn't counted if a carrier has over 30% of its weight spread on the far half of the atoms, so shallow, hydrogen-like levels are missing, and such a donor or acceptor shows as charged across the gap. Nor is one in which the host breaks down at an extreme charge, by joining its anions with more holes than the parts bring or by further atoms leaving their sites, though most that have a milder charge's shape do count, as do most pairs with v_O at +2. Such states weren't searched in full. A state's energy is its cell's less the perfect cell's, with its electrons exchanged at the valence band's top and no reservoir for its atoms. Its nearest atoms are in Å from its middle. An atom's moment is the spin in its share of the cell, which can be a neighbour's dangling bond's. A small v is a vacancy.", "notes_with_values_in_HSE06_unless_they_name_another_method": [], "band_gap_eV": {"HSE06": 3.2, "r2SCAN": 2.35}, "binding_energies": {"at_fixed_charge": [{"reaction": "Fe_Ga(0) + P_N(+1) → Fe_Ga–P_N(+1)", "binding_eV": {"HSE06": 0.89, "r2SCAN": 1.02, "r2SCAN_in_the_large_cell": 1.01}}, {"reaction": "Fe_Ga(0) + P_N(0) → Fe_Ga–P_N(0)", "binding_eV": {"HSE06": 0.13, "r2SCAN": 0.19, "r2SCAN_in_the_large_cell": 0.19}}, {"reaction": "Fe_Ga(-1) + P_N(0) → Fe_Ga–P_N(-1)", "binding_eV": {"HSE06": 0.27, "r2SCAN": 0.41, "r2SCAN_in_the_large_cell": 0.41}}], "by_fermi_level_in_HSE06": [{"fermi_level": "the valence band's top", "reaction": "Fe_Ga(0) + P_N(+1) → Fe_Ga–P_N(+1)", "binding_eV": {"HSE06": 0.89}}, {"fermi_level": "mid-gap", "reaction": "Fe_Ga(0) + P_N(0) → Fe_Ga–P_N(0)", "binding_eV": {"HSE06": 0.13}}, {"fermi_level": "the conduction band's bottom", "reaction": "Fe_Ga(-1) + P_N(0) → Fe_Ga–P_N(-1)", "binding_eV": {"HSE06": 0.27}}], "between_neutral_defects_in_HSE06": {"binding_eV": {"HSE06": 0.13}, "with_their_carriers_in_the_crystal": []}}, "stable_charges_in_HSE06": [1, 0, -1], "charge_transition_levels": [{"transition": "(+1/0)", "above_valence_band_eV": {"HSE06": 0.93, "r2SCAN": 0.75, "r2SCAN_in_the_large_cell": 0.75}, "below_conduction_band_in_HSE06_eV": 2.27}, {"transition": "(0/-1)", "above_valence_band_eV": {"HSE06": 2.61, "r2SCAN": 2.28, "r2SCAN_in_the_large_cell": 2.29}, "below_conduction_band_in_HSE06_eV": 0.59}], "parts_alone": {"Fe_Ga": {"stable_charges_in_HSE06": [0, -1], "charge_transition_levels": [{"transition": "(0/-1)", "above_valence_band_eV": {"HSE06": 2.75, "r2SCAN": 2.51, "r2SCAN_in_the_large_cell": 2.51}, "below_conduction_band_in_HSE06_eV": 0.45}]}, "P_N": {"stable_charges_in_HSE06": [1, 0], "charge_transition_levels": [{"transition": "(+1/0)", "above_valence_band_eV": {"HSE06": 0.16, "r2SCAN": -0.08, "r2SCAN_in_the_large_cell": -0.07}, "below_conduction_band_in_HSE06_eV": 3.04}]}}, "states": [{"method": "HSE06", "charge": 3, "stable_for_fermi_levels_eV": null, "net_spin_μB": 2, "structure": "One P lies on a 4-fold site of N, with 1 Fe at 2.13 Å, 3 Ga at 2.34 to 2.35 Å and 3 N at 2.98 to 3.00 Å. One Fe lies 0.42 Å from a 4-fold site of Ga, with 3 N at 1.84 to 1.85 Å and 1 P at 2.13 Å. Those two atoms are 2.13 Å apart. Its largest moments, in μB, are 3.11 on Fe and -0.45 on P. With opposed moments it may be a broken-symmetry stand-in, in which case the true spin state and the gaps to other spins may differ.", "energy_eV": {"HSE06": -1064.791}, "of_which_Kumagai_Oba_correction_eV": 1.619}, {"method": "HSE06", "charge": 2, "stable_for_fermi_levels_eV": null, "net_spin_μB": 3, "structure": "One P lies on a 4-fold site of N, with 1 Fe at 2.18 Å and 3 Ga at 2.28 to 2.32 Å. One Fe lies 0.44 Å from a 4-fold site of Ga, with 3 N at 1.88 to 1.89 Å and 1 P at 2.18 Å. Those two atoms are 2.18 Å apart. Its largest moments, in μB, are 3.44 on Fe, -0.34 on P and 0.12 on N. With opposed moments it may be a broken-symmetry stand-in, in which case the true spin state and the gaps to other spins may differ.", "energy_eV": {"HSE06": -1065.384}, "of_which_Kumagai_Oba_correction_eV": 0.779}, {"method": "HSE06", "charge": 1, "stable_for_fermi_levels_eV": [0.0, 0.93], "net_spin_μB": 4, "structure": "One P lies on a 4-fold site of N, with 1 Fe at 2.22 Å and 3 Ga at 2.26 Å. One Fe lies 0.43 Å from a 4-fold site of Ga, with 3 N at 1.91 Å and 1 P at 2.22 Å. Those two atoms are 2.22 Å apart. Its largest moments, in μB, are 3.64 on Fe, -0.20 on P, 0.13 on N, 0.13 on N and 0.13 on N.", "energy_eV": {"HSE06": -1065.535}, "of_which_Kumagai_Oba_correction_eV": 0.242, "nearest_atoms": ["P 0.00 0.00 1.11", "Fe 0.00 0.00 -1.11", "N -1.64 -0.94 -1.34", "N 0.00 1.89 -1.34", "N 1.64 -0.95 -1.34", "Ga -1.82 -1.05 1.96", "Ga 1.82 -1.05 1.96", "Ga 0.00 2.10 1.96"], "next_state_found": {"method": "HSE06", "higher_by_eV": {"HSE06": 0.06}, "net_spin_μB": 4, "structure": "One Fe lies 0.36 Å from a 4-fold site of Ga, with 3 N at 1.90 Å and 1 P at 2.19 Å. One P lies on a 4-fold site of N, with 1 Fe at 2.19 Å and 3 Ga at 2.26 to 2.27 Å. Those two atoms are 2.19 Å apart. Its largest moments, in μB, are 3.63 on Fe, -0.19 on P, 0.14 on N, 0.13 on N and 0.13 on N."}}, {"method": "HSE06", "charge": 0, "stable_for_fermi_levels_eV": [0.93, 2.61], "net_spin_μB": 5, "structure": "One P lies on a 4-fold site of N, with 3 Ga at 2.22 Å and 1 Fe at 2.24 Å. One Fe lies 0.39 Å from a 4-fold site of Ga, with 3 N at 1.95 Å and 1 P at 2.24 Å. Those two atoms are 2.24 Å apart. Its largest moments, in μB, are 4.01 on Fe, 0.18 on P, 0.17 on N, 0.17 on N and 0.17 on N.", "energy_eV": {"HSE06": -1064.608}, "of_which_Kumagai_Oba_correction_eV": 0, "nearest_atoms": ["P 0.00 0.00 1.12", "Fe 0.00 0.00 -1.12", "N -1.66 -0.96 -1.45", "N 0.00 1.92 -1.44", "N 1.67 -0.96 -1.45", "Ga -1.79 -1.03 1.93", "Ga 0.00 2.06 1.93", "Ga 1.79 -1.03 1.93"], "next_state_found": {"method": "HSE06", "higher_by_eV": {"HSE06": 0.04}, "net_spin_μB": 5, "structure": "One Fe lies 0.35 Å from a 4-fold site of Ga, with 3 N at 1.94 Å and 1 P at 2.23 Å. One P lies on a 4-fold site of N, with 3 Ga at 2.22 to 2.23 Å and 1 Fe at 2.23 Å. Those two atoms are 2.23 Å apart. Its largest moments, in μB, are 3.99 on Fe, 0.20 on P, 0.17 on N, 0.17 on N and 0.17 on N."}}, {"method": "HSE06", "charge": -1, "stable_for_fermi_levels_eV": [2.61, 3.2], "net_spin_μB": 4, "structure": "One Fe lies 0.45 Å from a 4-fold site of Ga, with 3 N at 1.98 to 2.07 Å and 1 P at 2.25 Å. One P lies on a 4-fold site of N, with 3 Ga at 2.20 Å and 1 Fe at 2.25 Å. Those two atoms are 2.25 Å apart. Its largest moments, in μB, are 3.52 on Fe.", "energy_eV": {"HSE06": -1061.998}, "of_which_Kumagai_Oba_correction_eV": 0.091, "nearest_atoms": ["Fe 0.00 -0.04 -1.12", "P 0.00 0.04 1.12", "N 1.74 -0.95 -1.42", "N -1.74 -0.95 -1.42", "N 0.00 2.01 -1.41", "Ga 0.00 2.07 1.98", "Ga -1.76 -0.97 1.98", "Ga 1.75 -0.97 1.98"], "next_state_found": {"method": "HSE06", "higher_by_eV": {"HSE06": 0.05}, "net_spin_μB": 4, "structure": "One Fe lies 0.44 Å from a 4-fold site of Ga, with 3 N at 1.97 to 2.06 Å and 1 P at 2.24 Å. One P lies on a 4-fold site of N, with 3 Ga at 2.20 to 2.21 Å and 1 Fe at 2.24 Å. Those two atoms are 2.24 Å apart. Its largest moments, in μB, are 3.51 on Fe."}}], "search": {"charges_tried": [-2, -1, 0, 1, 2, 3, 4], "r2SCAN_relaxations_in_the_small_cell": 387, "r2SCAN_relaxations_in_the_main_cell": 43, "HSE06_relaxations": 19}, "host_crystal": {"lattice": "relaxed in r²SCAN", "primitive_cell_Å": ["3.1830 0.0000 0.0000", "-1.5915 2.7566 0.0000", "0.0000 0.0000 5.1833"], "atoms_Å": ["Ga 0.0000 1.8377 0.0001", "Ga 1.5915 0.9189 2.5917", "N 0.0000 1.8377 1.9530", "N 1.5915 0.9189 4.5447"], "static_permittivity_in_r2SCAN_xx_yy_zz": [9.6, 9.6, 10.6], "supercells": {"small": {"atoms": 72, "nearest_image_Å": 9.9}, "main": {"atoms": 156, "nearest_image_Å": 12.6, "matrix": [[3, -1, 1], [-2, -3, 2], [1, -2, -2]], "k_point": [0.23, 0.27, 0.25]}, "large": {"atoms": 312, "nearest_image_Å": 16.4}}}, "run_times": ["search of many r²SCAN relaxations, four at a time, in the small cell, 9 runs (72 atoms): 741 to 2,527 s each on 16 vCPUs (AMD EPYC).", "r²SCAN relaxation, in the main cell, 49 runs: 49 to 367 s each on 8 vCPUs (AMD EPYC).", "HSE06 band edges, in the primitive cell (4 atoms): 11 s on 32 vCPUs (AMD EPYC).", "r²SCAN band edges, in the primitive cell, 2 runs (4 atoms): 6 to 9 s each on 32 vCPUs (AMD EPYC).", "HSE06 relaxation, in the main cell, 20 runs: 6 to 38 s each on one H100.", "r²SCAN relaxation, in the large cell: 58 s on 32 vCPUs (AMD EPYC).", "r²SCAN relaxation, in the large cell, 4 runs: 9 to 12 s each on one H100."]}